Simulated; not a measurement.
{"formula": "Ta2O5", "space_group": "Cm", "property": "point defect", "of": {"defect": "Nb on Ta's site", "site": ["Ta", "2a", 0.4796, 0, 0.4523]}, "method": {"name": "r²SCAN supercell at one k-point, searched from several starting structures in PBEsol, relaxed in VASP, given its energies by single points in our DFT code, corrected for its size, and set against HSE06's band edges", "program": "VASP 6.6.1 for the supercells' structures, with our DFT code for their energies, our DFT code for the band edges and the permittivity, and pydefect 0.10.1 for the correction", "known_error": "Twenty-nine levels of Ti to Cu, nearly all in tetrahedral semiconductors, were 0.2 eV from measured ones on average, but both in gaps of over 3.5 eV were 0.8 too high; formation energies were 0.5 eV off for Schottky and Frenkel pairs, nearly all in halides, and a like calculation of neutral oxygen vacancies was 0.8 eV off; those tests had no 4d or 5d guest. All those tests but the oxygen vacancies' had VASP's energies for the supercells, and not our DFT code's. The cells weren't relaxed again in our DFT code, which would usually change the energies only slightly."}, "notes": ["Where Nb has a partly filled d or f shell, its levels are less sure, since r²SCAN misplaces such a shell.", "O₂ is taken as no richer than at 1000 K and 1 bar, and all else is at 0 K.", "The remaining notes are on the crystal's structure and ground state.", "In a wide-gap oxide of Ti, V, Nb, Ta, Mo or W, the gap in r²SCAN is typically 0 to 15% below the measured edge of absorption, by our tests."], "caution": "Some of these results are doubtful; see the notes after them.", "values": {"host_band_gap_eV": 4.64, "stable_charges": [0, -1], "further_charges_may_be_stable": true, "transition_levels": [{"charges": "0/-1", "above_valence_band_eV": 4.22, "below_conduction_band_eV": 0.41}], "formation_energy_with_fermi_level_at_valence_band_top_eV": {"0": 1.89, "-1": 6.11, "-2": 11.22}, "formation_energy_with_fermi_level_in_mid_gap_eV": 1.89, "growth_for_these_energies": {"favours_the_defect": "most", "chemical_potentials_from_elements_at_0_K_eV": {"Nb": -5.16, "Ta": -3.83}, "in_equilibrium_with": ["solid Ta₉NbO₂₅ (structure by analogy)"]}, "unpaired_electrons": {"0": 0, "-1": 1}}, "structure": {"cell": {"a": 12.646, "b": 6.989, "c": 7.149, "beta": 121.84}, "sites": [["Ta", "2a", 0, 0, 0], ["Ta", "2a", 0.0483, 0, 0.5536], ["Ta", "2a", 0.4796, 0, 0.4523], ["Ta", "2a", 0.5438, 0, 0.0457], ["Ta", "4b", 0.2739, 0.2641, 0.0405], ["O", "2a", 0.0739, 0, 0.3191], ["O", "2a", 0.3158, 0, 0.161], ["O", "2a", 0.5091, 0, 0.7393], ["O", "2a", 0.5946, 0, 0.3662], ["O", "2a", 0.7285, 0, 0.1449], ["O", "2a", 0.8262, 0, 0.9457], ["O", "2a", 0.9562, 0, 0.7042], ["O", "4b", 0.1249, 0.208, 0.0603], ["O", "4b", 0.165, 0.1949, 0.737], ["O", "4b", 0.4238, 0.2005, 0.9943], ["O", "4b", 0.4255, 0.269, 0.3751]], "relaxed_in": "r²SCAN", "starting_structure": "a calculated one from the Materials Project"}, "ground_state": {"method": "r²SCAN", "program": "our DFT code", "energy_above_hull_meV_per_atom": 56, "magnetic_order": "none"}, "notes_on_the_results": {"notes": ["Charges from +2 to −2 were calculated, in a supercell of 84 atoms whose images lie 10.0 Å apart. There, at one mean-value k-point, away from Γ, VASP relaxed 19 defect structures with PBEsol, and then, with r²SCAN, the best at each charge that the defect held. A relaxation stops, often at its first step in the second functional, once it is predicted to gain under 4 meV more in the first or 8 meV in the second, and that gain is counted. One that runs out of steps may have up to 50 meV left. The size correction (after Kumagai and Oba) uses a static permittivity of 22 to 33 by axis. Of three sites it is on the one that is lowest at a charge of 0, by 0.20 and 0.23 eV in PBEsol. Its other charges were started only there, and on another site its levels may differ. Of the five sites that Ta has, only three were calculated.", "Aligned by the mean electrostatic potential, HSE06's valence-band top lies 0.70 eV below r²SCAN's, and its conduction-band bottom 0.36 eV above r²SCAN's, whose gap is 3.57 eV with the supercell's settings. These values leave out spin–orbit coupling, which narrows the ground state's gap by 0.04 eV. Unless it is said below, a deep level stays put while those edges move, so its depth changes by that edge's shift.", "The formation energies and levels are from single points in our DFT code with r²SCAN, at the same k-point, on the structures that VASP relaxed: the perfect cell's and the defect's at charges of +2, 0, −1 and −2, and also as the trapped hole distorts it. The elements' energies are our DFT code's too, as the chemical potentials are. The structures, the spins, the orbitals that decide which states count and the relaxation that follows a capture are VASP's. So are r²SCAN's own gap and band edges above, and the energy by which the perfect crystal traps a carrier, which therefore compares only roughly with the energies here.", "The charges' crossing (+2/0) lies 0.35 eV above the valence-band top.", "At a charge of 0, it has 5 O at 1.87 to 2.06 Å, where Ta had 5 O at 1.85 to 2.02 Å. At a charge of −1, with one unpaired electron and 48% of the atoms' spin on one Nb, it has 5 O at 1.87 to 2.06 Å, where Ta had 5 O at 1.85 to 2.02 Å. At a charge of +2, it has 6 O at 1.81 to 2.12 Å, where Ta had 5 O at 1.85 to 2.02 Å, and lies 0.5 Å off the site, and 2 O atoms have moved 0.8 Å off their sites, and two O have formed a bond of 1.50 Å. At a charge of +1 the defect has the localised hole. 58% of its orbital is on one O, with 24% in all on two more O nearby. The first O's 3 bonds to Ta, of 2.01 to 2.26 Å, lengthen by between 0.04 and 0.48 Å. The O moves 0.36 Å relative to those neighbours.", "The following capture's numbers are only for information, and aren't settled, since the energy of one of its two charges isn't. At a charge of +1 the defect can capture an electron from the conduction-band bottom, which frees 3.97 eV. The atoms then move, by 4.4 amu^½ Å in mass-weighted distance, and give 1.29 eV to phonons, so the emission peaks at 2.68 eV. Of that relaxation, 0.26 eV is the correction for the cell's size, mostly for the ions' polarisation beyond it. The motion and its forces are only those within the cell. By the forces that set off that motion, the phonons' mean energy is 51 meV, and so the Huang–Rhys factor is 26. That makes the band 0.60 eV wide at half its height in the cold, and 0.69 eV at 300 K. The two states' parabolas cross 1.4 eV up, which is the classical barrier to capture without light. Any error in HSE06's gap passes into these energies.", "A hole traps itself beside it by 0.66 eV, and in the perfect crystal by 0.72 eV, both by VASP, so the defect hardly binds it, and the energy and levels at a charge of +1 aren't counted. Whether a charge more positive than 0 is stable isn't known, since that turns on an energy that this method can't give.", "These numbers aren't settled, and are only for information. With the Fermi level at the valence-band top, the formation energy came out at 1.19 eV at a charge of +2 and 1.23 eV at +1. A localised carrier's energy is from an orbital of the distorted cell without it, and moves with its band edge from r²SCAN to HSE06. Counted from the valence-band top, the runs put the level (+2/+1) at 0.04 eV and the level (+1/0) at 0.66 eV.", "At a charge of −2, where it isn't stable, the last carriers may be the band's own, which only so small a cell holds near the defect. By this method, the last electron at a charge of −1 is bound hardly more deeply, if at all, than one that traps itself in the perfect crystal, which gains perhaps 0.27 eV with its self-interaction avoided. So it may belong or pass to the host, and that charge may not be stable. An electron that might trap itself beside it wasn't sought. This Nb has no valence electron left to give once the defect's charge is 0, so at +2 the further holes are on the host's atoms. Only the nearest neighbours are listed, so longer bonds may be left out. In such a compound of Ta, HSE06's gap may be too wide as well as too narrow, and the levels' depths err with it. The edges' error also passes into the formation energies of charged states, and of those with a shallow or localised carrier.", "The remaining notes are on the crystal's structure and ground state.", "The crystal lies 56 meV per atom above another structure of this formula, one built by analogy with a form of Nb₂O₅, in space group C2/c.", "Another structure of this formula, one from the Materials Project in space group C2/m, lies 42 meV per atom below the crystal."]}, "run_times": {"this_property": ["Our DFT code, r²SCAN single point (21 atoms, 48 k-points): 16 s on 4 vCPUs (AMD EPYC).", "Our DFT code, HSE06 single point with band energies (21 atoms, 3×3×3 k-mesh, bands at 6 k-points): 1.9 min on 16 vCPUs (AMD EPYC).", "Our DFT code, r²SCAN single point with band energies (21 atoms, 75 k-points, bands at 4 k-points): 26 s on 4 vCPUs (AMD EPYC).", "Our DFT code, r²SCAN DFPT Γ-point phonons, permittivity and Born charges with their ground state (21 atoms, 48 k-points, further k-points of its own for the field's response): 69 s on 16 vCPUs (AMD EPYC).", "pydefect, finite-size charge corrections, 24 runs: 2 to 9 s each on 4 vCPUs, summing to 70 s.", "Our DFT code, r²SCAN single point, 6 runs (84 atoms, 1 k-point): from 25 s to 5.2 min (spin-polarised, charged cell) on 4 vCPUs (Intel Xeon), summing to 12 min.", "Our DFT code, r²SCAN single point with band energies (21 atoms, 75 k-points, bands at 14 k-points): 82 s on 4 vCPUs (Intel Xeon).", "Its runs, timed or not, include those on the perfect crystal, and any on an element, but not those behind its hull of competing phases."]}}